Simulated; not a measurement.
{"material": "amorphous SiO₂/largely crystalline HfO₂ with an oxide layer of 75% Pa and 25% In", "family": "dipole layers between amorphous silica and largely crystalline hafnia", "design": {"dopant": "In", "codopant": "Pa", "share": 75}, "added_cations_1e14_per_cm2": {"In": 1.81, "Pa": 5.44}, "method": "Learned potentials made this structure. NEP89 quenched the two films, and PET-MAD relaxed them, and then, with every mass set to 25 u, melted the middle of the stack at 5000 K, held it at 3200 K for 4.5 ps, cooled it to 1400 K in 9 ps and then to 100 K, and relaxed it. r²SCAN at 500 eV (PAW, Γ point, dipole correction) then relaxed it for up to 12 steps, towards 0.12 eV/Å. Atoms tagged 0 stayed where the potentials put them, and those tagged 2 moved as one body. The undoped stacks' and crystalline oxides' values were calculated beforehand in the DFT code, with the same PAW files. A threshold shift is the vacuum step of a blank, which is the same stack with a layer of HfO₂, less this stack's.", "check_against_measurements": "This method missed its check: for six elements, differences between mean shifts were 0.32 V off, where 0.25 was allowed and predicting no change gives 0.44. That supports a large change's direction, and not its size. The other quantities are unchecked. No measured shift was compared for In. No measured shift was compared for Pa.", "limits": "There is no silicon channel, gate metal or fixed charge, and the layer was put at the interface by hand. The potentials have no explicit long-range electrostatics. PET-MAD's energies favour large dipoles more than r²SCAN's do, so it probably exaggerates differences between layers. The slab's free faces can set its gap. The melt's height is fixed by an assumed volume for each oxide, which the added thickness mostly repeats.", "note": "This is one small glass. Its step scatters from glass to glass by 0.6 to 1.2 V, depending on the layer, so only the mean of many is a prediction. A state's shares are as the DFT code divides it among the atoms, and another division would give other shares.", "zero_of_the_shifts": "The blank only adds HfO₂ to HfO₂, which should shift nothing, yet its vacuum step lies 0.26 ± 0.05 V from that of the stack with no layer, for an unknown cause. So the zero of these shifts is unsure by about that much, and those from the blank were mostly more negative than the measured ones. This layer's mean shift is negative from the blank and positive from the stack with no layer, so the calculation doesn't show which way it moves a threshold.", "threshold_shift_of_all_cells_V": {"mean": -0.176, "standard_error": 0.06, "cells": 127, "mean_from_the_stack_with_no_layer": 0.085}, "r2SCAN": {"vacuum_step_hafnia_less_silica_eV": 0.072, "slab_gap_eV": 1.716, "highest_filled_state_shares": {"Si": 0.0, "O": 0.95, "Hf": 0.05, "Pa": 0.0, "In": 0.0}, "lowest_empty_state_shares": {"Si": 0.0, "O": 0.1, "Hf": 0.0, "Pa": 0.89, "In": 0.0}, "threshold_shift_V": -2.004, "largest_force_left_eV_per_angstrom": 0.108, "dopants": {"In": {"effective_coordination_number": 4.92, "oxygen_bond_angstrom": 2.169, "share_of_its_oxygens_on_Si": 0.8, "share_of_its_oxygens_on_Hf": 0.1}, "Pa": {"effective_coordination_number": 5.41, "oxygen_bond_angstrom": 2.188, "share_of_its_oxygens_on_Si": 0.3, "share_of_its_oxygens_on_Hf": 0.67}}, "Si_O_Si_bridges": 39, "oxygens_on_one_Si": 18, "O_O_bonds": 0}, "structure_from_the_learned_potentials": {"cell_angstrom": [10.5, 10.5, 30.0], "elements": "Si O O O O Si Si O O O Si O Si O O Si Si O Si Si O O O O O O O Si O O Si O O O O O O O Si O Si Si O O Si O Si O O O O Si O O O O Si O O O Si O O Si O O Si O O Si Si Si O Hf Hf O O O O O O O O Hf O Hf O O O O O Hf O Hf O Hf O O O O O Hf Hf O O Hf Hf O O O O O Hf Hf O O O O Hf Hf O O O O Hf Hf O O O O Hf Hf O O Hf Hf O Hf Hf O O O Hf O O Pa O Pa O O O In Pa Pa O O O O O Pa O O O In O O O O Pa O", "tags": "00000101101101110010101010110010110000110110010101101101111000011010010022122212111111222121212112212111221211122211112212211211122222211221221111111111111111111111111111", "positions_angstrom": [[2.89, 8.423, 6.004], [7.888, 6.806, 6.352], [8.286, 2.009, 7.33], [9.665, 8.575, 5.856], [4.387, 8.602, 5.428], [3.984, 4.728, 14.837], [6.776, 9.222, 8.885], [4.194, 3.502, 9.867], [0.832, 8.505, 12.506], [8.072, 8.752, 8.021], [10.46, 0.812, 15.518], [9.679, 4.672, 10.805], [1.938, 3.24, 7.071], [7.337, 0.088, 9.629], [8.369, 4.521, 18.832], [9.005, 5.982, 10.135], [1.843, 8.073, 8.545], [3.144, 2.26, 6.591], [4.657, 7.509, 13.533], [1.388, 6.0, 6.545], [5.929, 1.896, 10.77], [4.971, 0.527, 5.838], [9.898, 7.342, 10.552], [1.742, 9.541, 5.646], [8.341, 2.422, 10.948], [8.966, 5.626, 8.54], [7.546, 6.217, 10.825], [9.593, 3.236, 11.585], [0.643, 9.047, 8.004], [0.4, 2.81, 6.766], [0.682, 1.046, 10.168], [2.182, 4.626, 6.308], [1.199, 2.425, 18.035], [4.374, 5.291, 16.282], [7.006, 9.18, 5.593], [5.868, 2.868, 6.283], [1.496, 6.551, 8.077], [10.315, 5.756, 6.248], [0.514, 8.491, 10.948], [6.222, 8.264, 10.044], [8.16, 8.385, 6.427], [7.351, 1.119, 10.905], [2.958, 1.39, 13.665], [10.125, 0.452, 6.376], [8.85, 5.644, 6.916], [2.282, 1.433, 10.095], [0.329, 9.528, 6.466], [1.904, 8.067, 10.146], [4.987, 1.571, 8.342], [6.079, 7.632, 12.682], [4.895, 3.433, 14.508], [9.874, 1.693, 7.348], [0.276, 2.113, 11.313], [7.632, 0.293, 12.239], [2.157, 7.042, 5.568], [0.285, 10.043, 10.58], [6.146, 7.025, 11.089], [2.274, 3.871, 11.427], [0.61, 0.205, 14.122], [5.635, 9.435, 7.758], [4.702, 1.822, 6.75], [6.578, 3.609, 8.644], [3.113, 8.473, 7.621], [8.423, 4.0, 17.29], [4.194, 0.017, 18.629], [1.97, 3.516, 8.656], [2.657, 3.058, 10.062], [10.328, 1.296, 8.832], [8.047, 4.34, 6.452], [5.482, 2.668, 9.43], [7.188, 3.207, 7.174], [5.518, 9.542, 6.145], [3.404, 2.083, 22.744], [10.403, 0.613, 24.137], [3.376, 8.316, 19.894], [6.899, 2.083, 22.749], [5.148, 4.57, 24.514], [5.154, 7.012, 24.565], [5.615, 0.272, 14.096], [5.155, 9.82, 24.51], [8.69, 8.495, 20.761], [8.682, 3.152, 20.912], [5.173, 8.4, 20.884], [2.472, 0.673, 17.838], [8.439, 6.065, 14.305], [9.348, 6.291, 19.441], [10.4, 4.611, 22.557], [10.398, 7.334, 22.752], [10.409, 9.862, 22.553], [5.1, 7.801, 18.442], [1.656, 9.817, 24.508], [7.521, 1.106, 18.178], [3.401, 4.612, 22.558], [3.506, 4.577, 20.393], [10.401, 2.086, 22.751], [5.076, 3.948, 17.617], [1.788, 3.312, 20.839], [3.402, 7.332, 22.754], [8.649, 4.57, 24.512], [7.676, 6.143, 20.549], [6.906, 7.33, 22.746], [10.423, 9.572, 20.315], [0.842, 8.269, 17.027], [3.31, 10.488, 15.96], [1.656, 1.759, 24.56], [3.404, 0.613, 24.135], [4.456, 1.582, 15.064], [8.648, 7.015, 24.572], [10.413, 8.063, 18.858], [2.4, 4.285, 14.84], [6.456, 2.64, 18.757], [3.408, 9.857, 22.554], [6.902, 5.864, 24.141], [8.65, 3.2, 23.039], [5.105, 3.428, 20.995], [0.667, 10.429, 16.764], [9.179, 0.727, 19.512], [1.252, 0.572, 19.688], [6.9, 0.615, 24.14], [8.651, 8.45, 23.037], [6.911, 8.3, 15.822], [1.649, 4.567, 24.513], [8.656, 9.823, 24.505], [6.215, 0.694, 16.593], [6.839, 8.02, 19.849], [1.651, 8.448, 23.036], [9.672, 7.622, 16.003], [8.877, 0.45, 15.445], [9.579, 4.921, 16.594], [5.149, 1.764, 24.567], [5.151, 3.202, 23.039], [5.154, 8.448, 23.038], [1.645, 7.009, 24.566], [6.902, 9.86, 22.556], [10.397, 5.863, 24.142], [6.908, 4.215, 20.38], [5.409, 5.076, 19.222], [1.652, 3.201, 23.037], [3.399, 5.862, 24.144], [1.629, 8.66, 20.894], [8.65, 1.763, 24.566], [6.903, 4.608, 22.558], [7.954, 6.616, 16.181], [2.443, 8.928, 18.096], [1.261, 5.965, 12.847], [7.474, 9.814, 14.122], [1.526, 8.164, 15.025], [2.414, 9.644, 13.899], [8.885, 8.559, 13.428], [7.027, 4.581, 16.65], [0.337, 4.836, 19.081], [3.014, 5.854, 11.757], [1.352, 4.39, 17.141], [5.225, 9.33, 17.096], [7.985, 7.085, 18.199], [3.139, 4.154, 18.453], [6.946, 9.691, 18.679], [3.062, 6.446, 20.104], [1.554, 6.37, 16.999], [10.246, 6.892, 13.81], [3.458, 8.061, 12.579], [9.916, 3.548, 13.124], [4.463, 8.342, 14.875], [1.34, 2.869, 13.557], [8.804, 2.442, 17.336], [4.824, 6.155, 10.871], [0.564, 2.323, 15.499], [4.269, 5.89, 13.686], [0.04, 2.498, 19.919], [3.901, 2.29, 16.933]]}, "structure_after_r2SCAN": {"cell_angstrom": [10.5, 10.5, 30.0], "elements": "Si O O O O Si Si O O O Si O Si O O Si Si O Si Si O O O O O O O Si O O Si O O O O O O O Si O Si Si O O Si O Si O O O O Si O O O O Si O O O Si O O Si O O Si O O Si Si Si O Hf Hf O O O O O O O O Hf O Hf O O O O O Hf O Hf O Hf O O O O O Hf Hf O O Hf Hf O O O O O Hf Hf O O O O Hf Hf O O O O Hf Hf O O O O Hf Hf O O Hf Hf O Hf Hf O O O Hf O O Pa O Pa O O O In Pa Pa O O O O O Pa O O O In O O O O Pa O", "tags": "00000101101101110010101010110010110000110110010101101101111000011010010022122212111111222121212112212111221211122211112212211211122222211221221111111111111111111111111111", "positions_angstrom": [[2.89, 8.423, 6.004], [7.888, 6.806, 6.352], [8.286, 2.009, 7.33], [9.665, 8.575, 5.856], [4.387, 8.602, 5.428], [3.926, 4.391, 14.658], [6.776, 9.222, 8.885], [4.182, 3.469, 9.848], [0.784, 8.385, 12.472], [8.072, 8.752, 8.021], [10.368, 0.504, 15.428], [9.617, 4.604, 10.804], [1.938, 3.24, 7.071], [7.324, 0.074, 9.634], [8.177, 4.106, 18.646], [8.957, 5.922, 10.132], [1.843, 8.073, 8.545], [3.144, 2.26, 6.591], [4.557, 7.207, 13.469], [1.388, 6.0, 6.545], [5.918, 1.883, 10.77], [4.971, 0.527, 5.838], [9.846, 7.28, 10.534], [1.742, 9.541, 5.646], [8.337, 2.34, 10.969], [8.966, 5.626, 8.54], [7.481, 6.134, 10.772], [9.572, 3.172, 11.6], [0.643, 9.047, 8.004], [0.4, 2.81, 6.766], [0.664, 0.981, 10.156], [2.182, 4.626, 6.308], [1.102, 2.039, 17.925], [4.313, 4.959, 16.1], [7.006, 9.18, 5.593], [5.868, 2.868, 6.283], [1.496, 6.551, 8.077], [10.315, 5.756, 6.248], [0.459, 8.424, 10.925], [6.23, 8.242, 10.037], [8.16, 8.385, 6.427], [7.316, 1.071, 10.934], [2.879, 1.072, 13.596], [10.125, 0.452, 6.376], [8.85, 5.644, 6.916], [2.261, 1.358, 10.034], [0.329, 9.528, 6.466], [1.87, 8.039, 10.141], [4.987, 1.571, 8.342], [5.977, 7.444, 12.637], [4.817, 3.081, 14.323], [9.874, 1.693, 7.348], [0.261, 2.024, 11.331], [7.523, 0.222, 12.267], [2.157, 7.042, 5.568], [0.241, 9.986, 10.569], [6.075, 6.942, 11.007], [2.259, 3.731, 11.408], [0.553, -0.044, 14.035], [5.635, 9.435, 7.758], [4.702, 1.822, 6.75], [6.578, 3.609, 8.644], [3.113, 8.473, 7.621], [8.275, 3.613, 17.102], [4.063, -0.36, 18.479], [1.97, 3.516, 8.656], [2.656, 2.979, 10.03], [10.328, 1.296, 8.832], [8.047, 4.34, 6.452], [5.49, 2.662, 9.432], [7.188, 3.207, 7.174], [5.518, 9.542, 6.145], [3.249, 1.636, 22.555], [10.248, 0.165, 23.948], [3.236, 7.908, 19.778], [6.745, 1.635, 22.56], [4.994, 4.123, 24.325], [5.0, 6.564, 24.376], [5.398, -0.238, 13.954], [5.001, 9.372, 24.321], [8.512, 8.122, 20.579], [8.515, 2.712, 20.715], [5.042, 7.939, 20.708], [2.307, 0.277, 17.778], [8.338, 5.77, 14.102], [9.199, 5.832, 19.21], [10.246, 4.163, 22.368], [10.243, 6.886, 22.563], [10.254, 9.414, 22.364], [4.927, 7.431, 18.263], [1.501, 9.369, 24.319], [7.379, 0.718, 18.031], [3.246, 4.164, 22.37], [3.344, 4.166, 20.244], [10.247, 1.638, 22.562], [4.949, 3.619, 17.478], [1.656, 2.878, 20.661], [3.247, 6.884, 22.566], [8.495, 4.123, 24.324], [7.6, 5.732, 20.377], [6.751, 6.882, 22.557], [10.25, 9.147, 20.168], [0.717, 7.856, 16.915], [3.218, 10.136, 15.844], [1.501, 1.311, 24.372], [3.25, 0.165, 23.946], [4.422, 1.241, 14.966], [8.493, 6.567, 24.383], [10.251, 7.626, 18.69], [2.334, 3.987, 14.679], [6.291, 2.25, 18.569], [3.253, 9.409, 22.365], [6.747, 5.416, 23.952], [8.495, 2.753, 22.85], [4.944, 3.012, 20.791], [0.552, 10.073, 16.641], [9.032, 0.335, 19.34], [1.095, 0.162, 19.543], [6.746, 0.167, 23.951], [8.496, 8.003, 22.848], [6.757, 7.942, 15.624], [1.494, 4.119, 24.324], [8.501, 9.376, 24.316], [6.095, 0.311, 16.381], [6.708, 7.6, 19.665], [1.496, 8.0, 22.848], [9.526, 7.257, 15.847], [8.794, 0.122, 15.321], [9.444, 4.566, 16.473], [4.995, 1.316, 24.378], [4.996, 2.755, 22.85], [5.0, 8.001, 22.849], [1.491, 6.561, 24.378], [6.748, 9.412, 22.367], [10.242, 5.415, 23.954], [6.758, 3.806, 20.223], [5.293, 4.736, 19.079], [1.498, 2.753, 22.848], [3.244, 5.414, 23.955], [1.451, 8.221, 20.71], [8.495, 1.316, 24.377], [6.748, 4.16, 22.369], [7.799, 6.245, 15.985], [2.304, 8.54, 17.957], [1.142, 5.842, 12.657], [7.356, 9.536, 14.033], [1.359, 7.874, 14.908], [2.344, 9.352, 13.874], [8.762, 8.325, 13.257], [6.894, 4.198, 16.442], [0.164, 4.315, 18.904], [2.936, 5.735, 11.618], [1.237, 3.948, 16.967], [5.05, 8.943, 16.942], [7.812, 6.674, 18.009], [3.004, 3.807, 18.272], [6.782, 9.282, 18.464], [2.91, 6.039, 19.926], [1.361, 5.945, 16.822], [10.138, 6.666, 13.694], [3.38, 7.794, 12.509], [9.922, 3.461, 13.132], [4.248, 7.925, 14.856], [1.291, 2.554, 13.474], [8.65, 2.053, 17.164], [4.746, 6.113, 10.702], [0.449, 2.037, 15.426], [4.223, 5.568, 13.513], [-0.114, 2.113, 19.79], [3.804, 1.976, 16.757]]}, "run_times": ["melt and quench of 2 cells with the learned potential PET-MAD, 64 runs (170 atoms): 4,447 to 6,312 s each on 4 vCPUs (AMD EPYC).", "r²SCAN relaxation, 128 runs (170 atoms): 335 to 3,341 s each on 16 vCPUs (AMD EPYC, Intel Xeon).", "HSE06 single point, 4 runs (170 atoms): 583 to 734 s each on 16 vCPUs (AMD EPYC)."]}